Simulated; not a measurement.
{"formula": "BaTaTeO6", "space_group": "P-31c", "property": "phonon spectrum", "method": {"name": "harmonic phonons by finite displacements in r²SCAN", "program": "Our DFT code for the forces and phonopy 4.13 for the interpolation, with our own scripts for the force constants and sums", "known_error": "In our tests of r²SCAN, 11 of 136 crystals with a measured structure had an imaginary mode, and in 7 crystals whose lowest mode was at 20i to 73i cm⁻¹, VASP's lay within 9 cm⁻¹ of it."}, "notes": ["The force constants are from frozen waves at 4 distinct wavevectors, on a superlattice that is at least 10 Å across.", "The electrons are smeared by 0.15 eV, which weakens any anomaly that comes from the Fermi surface.", "The zone's boundary is listed only where a wave doubles the cell.", "In a metal an imaginary mode can depend on the functional: in our test on a compound without moments, one of about 70i cm⁻¹ in r²SCAN was a real 75 in PBEsol.", "The k-points can move a metal's low modes far: in our tests a denser mesh raised one by half in one metal, and made a large imaginary one real in another.", "The dispersion's lines are in the reciprocal axes of the conventional cell, and run from Γ up to the wave that doubles the primitive cell. A point with * is interpolated, which is least sure for the lowest branches, and can make a real mode imaginary. A mode with * that lies below the lowest calculated one may be the interpolation's own error.", "A negative frequency is an imaginary one.", "The values leave out spin–orbit coupling."], "caution": "Some of these results are doubtful; see the notes after them.", "structure": {"cell": {"a": 5.446, "c": 11.331}, "sites": [["Ba", "2b", 0, 0, 0], ["Ta", "2c", "1/3", "2/3", 0.25], ["Te", "2d", "2/3", "1/3", 0.25], ["O", "12i", 0.0046, 0.399, 0.15]], "relaxed_in": "r²SCAN", "starting_structure": "a calculated one from the Alexandria database"}, "values": {"has_imaginary_modes": true, "most_imaginary_frequency_cm-1": -605, "most_imaginary_at": "M", "highest_frequency_cm-1": 706, "optical_frequencies_at_gamma_cm-1": [48, 48, 70, 70, 72, 83, 83, 86, 89, 89, 99, 105, 105, 129, 129, 207, 208, 223, 237, 262, 262, 264, 264, 293, 293, 298, 298, 323, 323, 330, 330, 383, 385, 400, 462, 462, 473, 473, 493, 493, 498, 498, 542, 561, 590, 590, 600, 600, 648, 701, 703], "frequencies_at_zone_boundary_cm-1": {"M": [-605, -601, 23, 41, 47, 56, 57, 73, 77, 81, 92, 98, 98, 108, 153, 156, 156, 166, 172, 173, 195, 198, 201, 201, 224, 224, 228, 228, 268, 270, 320, 325, 341, 344, 388, 388, 465, 470, 472, 474, 485, 491, 507, 514, 543, 549, 551, 556, 596, 605, 614, 623, 702, 703], "L": [-603, -603, 38, 38, 48, 48, 62, 62, 82, 82, 95, 95, 103, 103, 153, 153, 163, 163, 172, 172, 194, 194, 201, 201, 226, 226, 228, 228, 269, 269, 323, 323, 342, 342, 388, 388, 468, 468, 473, 473, 492, 492, 508, 508, 539, 539, 559, 559, 600, 600, 618, 618, 702, 702], "A": [30, 30, 30, 30, 50, 50, 78, 78, 78, 78, 88, 88, 96, 96, 117, 117, 117, 117, 205, 205, 232, 232, 263, 263, 263, 263, 296, 296, 296, 296, 327, 327, 327, 327, 382, 382, 454, 454, 468, 468, 468, 468, 495, 495, 495, 495, 595, 595, 595, 595, 623, 623, 703, 703]}, "dispersion_cm-1": {"(ζ, 0, 0)": {"ζ = 0": [0, 0, 0, 48, 48, 70, 70, 72, 83, 83, 86, 89, 89, 99, 105, 105, 129, 129, 207, 208, 223, 237, 262, 262, 264, 264, 293, 293, 298, 298, 323, 323, 330, 330, 383, 385, 400, 462, 462, 473, 473, 493, 493, 498, 498, 542, 561, 590, 590, 600, 600, 648, 701, 704], "ζ = 1/4*": [-435, -408, -55, -51, 48, 54, 63, 70, 71, 83, 83, 94, 100, 101, 104, 114, 128, 134, 150, 168, 201, 204, 214, 218, 229, 232, 257, 264, 279, 284, 312, 318, 345, 350, 383, 392, 464, 468, 470, 478, 487, 489, 498, 498, 522, 542, 579, 586, 599, 600, 609, 630, 704, 706], "ζ = 1/2": [-605, -601, 23, 41, 47, 56, 57, 73, 77, 81, 92, 98, 98, 108, 153, 156, 156, 166, 172, 173, 195, 198, 201, 201, 224, 224, 228, 228, 268, 270, 320, 325, 341, 344, 388, 388, 465, 470, 472, 474, 485, 491, 507, 514, 543, 549, 551, 556, 596, 605, 614, 623, 702, 703]}, "(ζ, ζ, 0)": {"ζ = 0": [0, 0, 0, 48, 48, 70, 70, 72, 83, 83, 86, 89, 89, 99, 105, 105, 129, 129, 207, 208, 223, 237, 262, 262, 264, 264, 293, 293, 298, 298, 323, 323, 330, 330, 383, 385, 400, 462, 462, 473, 473, 493, 493, 498, 498, 542, 561, 590, 590, 600, 600, 648, 701, 704], "ζ = 1/3*": [-615, -615, -160, -157, 45, 45, 54, 54, 73, 73, 94, 94, 94, 97, 112, 113, 147, 147, 163, 163, 171, 171, 175, 182, 184, 184, 264, 264, 281, 282, 292, 292, 362, 362, 368, 371, 456, 456, 497, 497, 498, 515, 530, 530, 538, 538, 541, 544, 610, 610, 613, 619, 704, 704], "ζ = 1/2": [-605, -601, 23, 41, 47, 56, 57, 73, 77, 81, 92, 98, 98, 108, 153, 156, 156, 166, 172, 173, 195, 198, 201, 201, 224, 224, 228, 228, 268, 270, 320, 325, 341, 344, 388, 388, 465, 470, 472, 474, 485, 491, 507, 514, 543, 549, 551, 556, 596, 605, 614, 623, 702, 703]}, "(0, 0, ζ)": {"ζ = 0": [0, 0, 0, 48, 48, 70, 70, 72, 83, 83, 86, 89, 89, 99, 105, 105, 129, 129, 207, 208, 223, 237, 262, 262, 264, 264, 293, 293, 298, 298, 323, 323, 330, 330, 383, 385, 400, 462, 462, 473, 473, 493, 493, 498, 498, 542, 561, 590, 590, 600, 600, 648, 701, 704], "ζ = 1/4*": [16, 16, 27, 43, 43, 66, 73, 73, 82, 82, 88, 89, 90, 99, 109, 109, 125, 125, 205, 207, 227, 235, 263, 263, 264, 264, 294, 294, 297, 297, 324, 324, 329, 329, 382, 383, 416, 464, 464, 472, 472, 493, 493, 497, 497, 502, 591, 591, 594, 598, 598, 642, 702, 703], "ζ = 1/2": [30, 30, 30, 30, 50, 50, 78, 78, 78, 78, 88, 88, 96, 96, 117, 117, 117, 117, 205, 205, 232, 232, 263, 263, 263, 263, 296, 296, 296, 296, 327, 327, 327, 327, 382, 382, 454, 454, 468, 468, 468, 468, 495, 495, 495, 495, 595, 595, 595, 595, 623, 623, 703, 703]}}, "density_of_states": {"bin_width_cm-1": 40, "percent_of_modes": [1, 10, 11, 5, 8, 6, 5, 6, 3, 5, 0, 6, 9, 5, 4, 6, 0, 4], "percent_imaginary": 6.6}, "mean_frequency_cm-1": null, "zero_point_energy_meV_per_atom": null, "vibrational_entropy_J_per_K_mol_atoms": null, "isochoric_heat_capacity_J_per_K_mol_atoms": null}, "ground_state": {"method": "r²SCAN", "program": "our DFT code", "energy_above_hull_meV_per_atom": 133, "magnetic_order": "none"}, "notes_on_the_results": {"notes": ["The imaginary modes weren't calculated again with more k-points, although too few can make one where the bands are steep.", "There are imaginary modes at 2 of the 4 wavevectors that were calculated. The lowest calculated mode is 605i cm⁻¹ at M. It has 95% of its kinetic energy on O, and moves the atoms mostly perpendicular to c. O moves furthest. So the crystal, as calculated, would distort at 0 K.", "The sums over the modes don't count as values, since they need every mode to be real. With every imaginary mode, which is 6.6% of all, taken as a real one of the same size, the sums over the zone give a mean frequency of 315 cm⁻¹, a zero-point energy of 58.5 meV per atom, and at 298 K an entropy of 24.7 and a heat capacity of 19.9 J/(K·mol of atoms). The lowest gap in the spectrum runs from 392 to 400 cm⁻¹.", "It's calculated as a metal, without LO–TO splitting, so if the real crystal has a gap, the top of each band of modes may be too low.", "The remaining notes are on the crystal's structure and ground state.", "By the formula's charges, its Te has a partly filled s shell, so in the real crystal those ions may split into two valences and open a gap. In our tests BaBiO₃, SrBiO₃ and BiO₂ were metals with one Bi site, but had gaps in lower forms with two."]}, "run_times": {"this_property": ["Our DFT code, r²SCAN single point (18 atoms, 192 k-points): 27 s on 4 vCPUs (Intel Xeon).", "Our DFT code, r²SCAN single point, 47 runs: from 11 s (18 atoms, 192 k-points) to 83 s (36 atoms, 96 k-points) on 16 vCPUs, summing to 31 min.", "phonopy, phonon spectrum and thermal properties from given force constants (18 atoms): 2 s on 4 vCPUs (AMD EPYC).", "phonopy, phonon density of states from given force constants (18 atoms): 1 s on 4 vCPUs (AMD EPYC).", "phonopy, phonon dispersion from given force constants (18 atoms): 1 s on 4 vCPUs (AMD EPYC).", "Together these used 8.2 vCPU-hours."]}}